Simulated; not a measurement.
{"formula": "Sr2ScAlO5", "space_group": "Ima2", "property": "electronic permittivity and Born charges", "method": {"name": "HSE06 perturbation theory, with the ions held, on the structure from r²SCAN", "program": "dft", "known_error": "In our tests of HSE06 on 19 crystals without moments, the electronic permittivity was typically 2% from the measured one, and at worst 35% too low."}, "notes": ["Those differ slightly, which adds to the error of any difference between the runs, and can by itself fail a check.", "The indices and the reflectance, at normal incidence, hold well below the gap and above the vibrations, and the polarisability is by Clausius and Mossotti's relation. A single permittivity is a mean over directions, and the single index and the reflectance follow from the mean electronic permittivity. The principal indices are listed lowest first, and the birefringence is their spread.", "Tensors have x along a and y in the plane of a and b, and a Born tensor is that of the atom at its site's listed position, with a row for each direction of the field. An element's sites are numbered in the structure's order.", "The structure's stability wasn't tested in HSE06.", "The remaining notes are on the crystal's structure and ground state.", "The gap in r²SCAN is typically 20 to 30% too narrow, by our tests."], "caution": "Some of these results are doubtful; see the notes after them.", "structure": {"cell": {"a": 14.793, "b": 5.899, "c": 5.667}, "sites": [["Sr", "8c", 0.1147, 0.0177, 0], ["Sc", "4a", 0, 0, 0.4964], ["Al", "4b", 0.25, 0.5741, 0.0169], ["O", "4b", 0.25, 0.6981, 0.3066], ["O", "8c", 0.0132, 0.7478, 0.248], ["O", "8c", 0.1475, 0.0692, 0.4848]], "relaxed_in": "r²SCAN", "starting_structure": "a guess, made by putting other elements into another crystal's structure, and relaxing or resizing it with learned potentials"}, "values": {"electronic_permittivity": 3.34, "refractive_index": 1.83, "principal_refractive_indices": [1.784, 1.84, 1.856], "birefringence": 0.072, "reflectance_below_the_gap": 0.086, "electronic_polarisability_Å3_per_formula_unit": 12.9, "electronic_permittivity_tensor": [[3.18, 0, 0], [0, 3.44, 0], [0, 0, 3.39]], "born_charges_e": [{"site": "Sr", "mean": 2.44, "tensor": [[2.23, -0.04, -0.05], [-0.05, 2.61, 0.03], [-0.04, 0.03, 2.47]]}, {"site": "Sc", "mean": 3.85, "tensor": [[3.09, 0.11, 0], [-0.13, 4.37, 0], [0, 0, 4.09]]}, {"site": "Al", "mean": 2.58, "tensor": [[3.0, 0, 0], [0, 2.28, -0.01], [0, -0.05, 2.46]]}, {"site": "O1", "mean": -2.05, "tensor": [[-1.95, 0, 0], [0, -1.9, -0.41], [0, -0.45, -2.31]]}, {"site": "O2", "mean": -2.5, "tensor": [[-1.68, 0, 0], [0, -3.0, -0.7], [0, -0.73, -2.82]]}, {"site": "O3", "mean": -2.12, "tensor": [[-2.63, 0.24, -0.03], [0.25, -1.98, 0.01], [-0.06, 0.02, -1.77]]}]}, "ground_state": {"method": "r²SCAN", "program": "dft", "energy_above_hull_meV_per_atom": 0, "magnetic_order": "none"}, "notes_on_the_results": {"notes": ["The field's k-mesh was a little too coarse. So HSE06's response is corrected by two thirds of the change that r²SCAN shows from that mesh to a converged one, since HSE06's electronic permittivity changed by about that share in our tests. Uncorrected, the mean electronic permittivity is 3.31."]}, "run_times": {"this_property": ["HSE06 single point (18 atoms, 9 k-points): 10 s on 16 vCPUs (AMD EPYC).", "HSE06 DFPT permittivity and Born charges with their ground state (18 atoms, 9 k-points): 4.9 min on 16 vCPUs (AMD EPYC).", "r²SCAN DFPT permittivity and Born charges with their ground state (18 atoms, 9 k-points): 71 s on 4 vCPUs (AMD EPYC).", "r²SCAN DFPT permittivity and Born charges with their ground state (18 atoms, 32 k-points, further k-points of its own for the field's response): 20 s on 16 vCPUs (AMD EPYC).", "Together these used 91 vCPU-minutes."]}}